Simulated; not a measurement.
{"formula": "ZnSeO4", "space_group": "I-4", "property": "orbital make-up of the electronic states", "method": {"name": "r²SCAN, with Löwdin's projections of the states", "program": "our DFT code", "known_error": "In our tests on 61 crystals, our DFT code and VASP agreed within 0.05 eV on a centre and 1 point on a share nine times in ten, but another choice of orbitals often changes a share by 10 to 60% of itself, and typically moves a centre by 0.1 eV, or by 0.3 for an early metal's d and 0.7 for a metal's p."}, "notes": ["Our DFT code projects the states on free atoms' orbitals, made orthogonal by Löwdin's method, and our own script averages over energy, so counts and shares are approximate.", "A shell's centre is the mean energy of the middle 80% of its filled states, over all its element's atoms, and its marks are the means around their 10% and 90% points. Its count includes its share of the bonds, so a formally empty shell has one too.", "What a shell has below the lowest energy that is counted, as in the 2s bands of N, O and F, is left out, so its count can be short.", "In our tests against measurement (in arXiv:1505.05245 and arXiv:2007.11150), r²SCAN put the d states of Zn and Cd 1.6 to 3.2 eV too high.", "Energies are from the valence-band top, and states are counted down to −12 eV, or −17 for Zn 3d. A shell may have gaps between its marks, so its centre is a mean and needn't be a level. Weight in a distant band can pull a mark far out, and the centre too.", "The shares of the highest filled and the lowest empty state are means over any states that are degenerate with them. Those within 0.3 eV can differ, since a flatter band nearby can outweigh that state.", "These states are calculated without spin–orbit coupling, which would split Se 4p.", "The remaining notes are on the crystal's structure and ground state.", "The gap in r²SCAN is typically 20 to 30% too narrow, by our tests."], "caution": "Some of these results are doubtful; see the notes after them.", "values": {"filled_shells": {"Zn 3d": {"electrons_per_atom": 9.9, "centre_eV": -3.61, "lower_mark_eV": -5.0, "upper_mark_eV": -1.5}, "Se 4p": {"electrons_per_atom": 1.4, "centre_eV": -5.33, "lower_mark_eV": -6.2, "upper_mark_eV": -2.4}, "O 2p": {"electrons_per_atom": 5.0, "centre_eV": -2.25, "lower_mark_eV": -6.3, "upper_mark_eV": -0.3}}, "shares_within_0.3_eV_of_the_valence_band_top_percent": {"O 2p": 88, "Zn 3d": 11, "the rest": 1}, "shares_within_0.3_eV_of_the_conduction_band_bottom_percent": {"O 2p": 28, "the rest": 71}, "shares_of_the_highest_filled_state_percent": {"O 2p": 87, "Zn 3d": 12, "the rest": 1}, "shares_of_the_lowest_empty_state_percent": {"O 2p": 27, "the rest": 73}}, "structure": {"cell": {"a": 5.177, "c": 7.487}, "sites": [["Zn", "2a", 0, 0, 0], ["Se", "2c", 0, 0.5, 0.25], ["O", "8g", 0.1564, 0.2862, 0.1283]], "relaxed_in": "r²SCAN", "starting_structure": "a calculated one from the Alexandria database"}, "ground_state": {"method": "r²SCAN", "program": "our DFT code", "energy_above_hull_meV_per_atom": 27, "magnetic_order": "none"}, "notes_on_the_results": {"notes": ["The rest of the states lies in shells that aren't named, such as most elements' outer s, or in no orbital, as between the atoms. At the conduction-band bottom it is so large that the named shells are a poor description. Most metals' empty p shells aren't projected on, so their neighbours' counts and shares take in part of that weight.", "The remaining notes are on the crystal's structure and ground state.", "The crystal lies 27 meV per atom above another structure of this formula, one from the Materials Project in space group Pnma."]}, "run_times": {"this_property": ["Our DFT code, r²SCAN single point with density of states (6 atoms, 7×7×7 k-mesh, 15×15×15 k-mesh for the density of states): 13 s on 16 vCPUs (AMD EPYC)."]}}